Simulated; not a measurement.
{"title": "On bare monoclinic HfO₂(-111), AlCl₃ converts the oxide: one Hf atom leaves with Cl ligands, and the rest of the reagent stays", "sort": "conversion", "process": "A model of a step in thermal atomic layer etching. Materials and reagents are varied systematically, so this pair needn't be a known or workable etch.", "surface": "bare monoclinic HfO₂(-111). The reacting atom is one of the top Hf atoms, chosen for its low coordination. It starts with 6 O as neighbours.", "notation": "Each energy is that of its equation's right side less the left, so it's negative where energy is released. What isn't in square brackets is a gas.", "series": [{"series": "On oxides, AlCl₃ converts the oxide: a metal atom leaves with Cl ligands, and the rest of the reagent stays", "what_changes": "the surface", "here": "bare monoclinic HfO₂(-111)"}, {"series": "On bare monoclinic HfO₂(-111), a reagent converts the oxide: one Hf atom leaves with Cl ligands, and the rest of the reagent stays", "what_changes": "the reagent", "here": "AlCl₃"}, {"series": "On bare monoclinic HfO₂(-111), MCl₃ converts the oxide: one Hf atom leaves with Cl ligands, and the rest of the reagent stays", "what_changes": "the central atom M", "here": "Al"}], "method": {"slab": "The slab was cut from the bulk crystal, with 3 trilayers, of which the lowest is held. Its back is bare and relaxed. For this record DFT relaxed all but the 36 held atoms of the slab's 108 (Hf₃₆O₇₂), in a periodic cell of 11.87 by 12.09 Å at 114° (1.31 nm²) that is 27.5 Å high.", "dft": "Plane-wave PAW DFT in our DFT code, with a cutoff of 570 eV (around which the plane waves fade out), the Γ point alone, Gaussian smearing of 0.02 eV and a dipole correction. Each gas is one molecule in a box, at the same cutoff. Structures were converged on r²SCAN+rVV10's own forces, to 0.03 eV/Å unless a doubt says otherwise, by our optimiser, in which a learned potential only chooses the next point. Each energy is then a single point with a search for lower electronic states, magnetic ones included. The values in HSE06-D3(BJ), rev-vdW-DF2, RPBE and ωB97M-V are such single points on r²SCAN+rVV10's structures, and not those methods' own minima or saddles. RPBE has no dispersion term, so can put a state that dispersion binds, as it does a large adsorbed molecule, far too high.", "search": "Each changed surface was searched with the potential PET-MAD-S 1.6, learned from r²SCAN without spin, with D3(BJ) added, in 480 relaxations from random starts, short hot dynamics, ligands placed anew and hops of anions. Only forms in which every ligand is whole and bonded to some metal atom or the new centre, and no other metal atom has moved by over 1.6 Å, were counted. Those counts include a deeper search, from new starts and with more moves of anions, for the surface with 2 Al in place of its Hf atom, and 2 Cl adsorbed. Molecules' shapes and spins were searched with the learned potential OrbMol-v2. DFT relaxed the lowest one or few of each, and its own lowest is given. A lower form may exist."}, "known_errors": ["This sort of step hasn't been checked against measurements on surfaces.", "A search with twice the effort and another seed led DFT to a form of one of the changed surfaces over 0.1 eV lower in 11 of 46 repeated cases (by up to 1.33 eV). Those repeats were made without any deeper search. On halides, slabs with 1.5 to 2.1 times the atoms changed 12 cases' energies by 0.076 eV on average (2.1% of their mean size), and by at most 0.22. VASP, on the same structures and where it found the same total moments, changed 26 cases' energies by 0.035 eV on average (1.3% of their mean size), and by at most 0.18. A finer k-mesh changed 24 cases' energies by 0.007 eV on average (0.2% of their mean size), and by at most 0.08.", "With two or more ligands on the atom, one search alone can miss a far lower form. ", "Molecules and crystals passed our check of the changes between like cases, against measured or tabulated enthalpies, which include the vibrations that these energies lack. r²SCAN+rVV10's mean errors, with their shares of the enthalpies' mean size, were 0.17 eV (5%) for 19 sublimations of halides, 0.10 eV (9%) for 13 gaseous dimers and adducts, 0.31 eV (33%) for 9 gas reactions that each exchange two to four F for Cl (half of it from InF₃ alone) and 0.33 eV (35%) for 4 reactions that form gaseous acetylacetonates. In the first two groups its values mostly lie above the enthalpies. On r²SCAN+rVV10's structures the four shares were 4, 8, 50 and 52% in HSE06-D3(BJ); 11, 10, 39 and 46% in rev-vdW-DF2; 43, 42, 41 and 53% in RPBE; 4, 5, 35 and 24% in ωB97M-V.", "Energies are electronic ones, extrapolated to no smearing, with no zero-point, thermal or entropy terms and no spin–orbit coupling. They hold for this slab and coverage, and the slab's size wasn't varied for this case.", "These are differences between minima. No barrier was calculated, nor any decomposition of the ligands, and each gas is the one written molecule, though some would condense or form larger ones.", "A conversion counts from the free reagent and the bare surface, so it includes the binding of all that stays. The merely adsorbed reagent may lie far lower, so a negative value doesn't show that the oxide is etched."], "values": [{"quantity": "energy of the conversion", "definition": "[the starting surface] + 2 AlCl₃ → [the surface with 2 Al in place of its Hf atom, and 2 Cl adsorbed] + HfCl₄", "eV": {"r²SCAN+rVV10": -3.17, "HSE06-D3(BJ)": -3.3, "rev-vdW-DF2": -2.78, "RPBE": -1.84, "ωB97M-V": -3.08}, "agreement": "The 4 methods with dispersion agree on the sign, and span 0.52 eV, or 16% of r²SCAN+rVV10's value. RPBE, without dispersion, has the same sign as r²SCAN+rVV10."}], "states": {"about": "All of these are r²SCAN+rVV10's, unless a key names another method. An atom's number is its place in the cell, and a bonded neighbour is any atom within about 1.3 times the sum of the covalent radii. A slab's gap and edges are those of the whole thin slab at its k-points, surface states and underside included, so they aren't the material's own. Where a molecule has no bound empty level, its LUMO is a state of its box. The dipole is the whole cell's, and is positive where its positive end is on top. Numbers differ from state to state. Positions are those of the reacting atom, its ligands and their bonded neighbours, or of the atoms around a vacancy, with the vacuum along +z.", "each": [{"state": "the starting surface", "formula": "Hf₃₆O₇₂", "bonded_neighbours_Å": {"Hf99": "O106 1.97, O75 1.99, O96 2.11, O78 2.24, O102 2.26, O105 2.26"}, "bonds_that_tie_it_to_the_surface_Å": {"Hf99": [1.97, 1.99, 2.11, 2.24, 2.26, 2.26]}, "bader_charges_e": {"Hf99": 2.69}, "gap_eV": {"r²SCAN+rVV10": 4.56, "HSE06-D3(BJ)": 5.67}, "band_edges_from_the_vacuum_eV": {"r²SCAN+rVV10": {"highest_filled": -6.86, "lowest_empty": -2.3}, "HSE06-D3(BJ)": {"highest_filled": -7.54, "lowest_empty": -1.87}}, "dipole_e_Å": 0.0, "positions_Å": "O75 -0.26 2.71 12.28; O78 -3.05 3.57 12.62; O96 0.09 5.15 13.83; Hf99 -1.19 3.47 13.87; O102 -2.40 1.60 14.22; O105 -2.34 5.36 14.33; O106 0.33 2.60 14.77"}, {"state": "AlCl₃", "formula": "AlCl₃", "bonded_neighbours_Å": {"Al1": "Cl3 2.07, Cl2 2.07, Cl4 2.07"}, "bader_charges_e": {"Al1": 2.44, "Cl4": -0.81}}, {"state": "the surface with 2 Al in place of its Hf atom, and 2 Cl adsorbed", "formula": "Al₂Hf₃₅O₇₂Cl₂", "other_starts_relaxed_by_dft_lie_higher_by_eV": [0.12, 0.21, 0.24, 0.32], "bonded_neighbours_Å": {"Al108": "O105 1.71, O75 1.75, O101 1.75, O78 1.81", "Al109": "O105 1.73, O96 1.79, O104 1.83, Cl110 2.10"}, "bonds_that_tie_it_to_the_surface_Å": {"Al108": [1.71, 1.75, 1.75, 1.81], "Al109": [1.73, 1.79, 1.83]}, "ligands'_bonds_to_metal_atoms_Å": ["Cl: Cl110–Al109 2.10", "Cl: Cl111–Hf84 2.91, Cl111–Hf89 2.53"], "bader_charges_e": {"Al108": 2.57, "Al109": 2.55, "Cl110": -0.84, "Cl111": -0.7, "sum over the ligands": -1.54}, "gap_eV": {"r²SCAN+rVV10": 4.46, "HSE06-D3(BJ)": 5.5}, "band_edges_from_the_vacuum_eV": {"r²SCAN+rVV10": {"highest_filled": -7.77, "lowest_empty": -3.32}, "HSE06-D3(BJ)": {"highest_filled": -8.4, "lowest_empty": -2.9}}, "dipole_e_Å": -0.7, "positions_Å": "O75 -0.28 2.41 12.27; O78 -2.89 3.53 12.69; Hf84 -4.07 5.44 13.47; Hf89 -4.30 2.07 13.45; O96 0.46 5.92 14.57; O101 -2.32 1.39 14.08; O104 -2.07 5.62 14.42; O105 -0.30 3.31 14.68; Al108 -1.44 2.80 13.51; Al109 -0.72 4.83 15.37; Cl110 -0.84 5.10 17.45; Cl111 -3.93 3.42 15.56"}, {"state": "HfCl₄", "formula": "HfCl₄", "bonded_neighbours_Å": {"Hf1": "Cl5 2.30, Cl4 2.30, Cl2 2.30, Cl3 2.30"}, "bader_charges_e": {"Hf1": 2.39, "Cl2": -0.6, "Cl3": -0.6, "Cl4": -0.6, "Cl5": -0.6}, "homo_lumo_gap_eV": {"r²SCAN+rVV10": 5.88, "HSE06-D3(BJ)": 6.82}, "positions_Å": "Hf1 7.74 7.34 7.63; Cl2 6.15 6.39 6.27; Cl3 7.35 9.60 7.80; Cl4 7.63 6.39 9.72; Cl5 9.83 6.98 6.74"}]}, "run_times": ["r²SCAN+rVV10 relaxation in our DFT code, with the learned potential PET-MAD choosing the steps, 6 runs (108 to 111 atoms): 40 to 206 s each on 16 vCPUs (AMD EPYC).", "r²SCAN+rVV10 single point in our DFT code, with a search for lower electronic states, 6 runs (108 to 111 atoms): 88 to 137 s each on 16 vCPUs (AMD EPYC).", "search for low forms with the learned potential PET-MAD and D3(BJ), 3 runs (111 atoms): 1,541 to 2,999 s each on 16 vCPUs (AMD EPYC, Intel Xeon).", "search for low forms with the learned potential PET-MAD and D3(BJ), 2 runs (108 to 111 atoms): 1,807 to 2,414 s each on 32 vCPUs (AMD EPYC).", "rev-vdW-DF2 single point in our DFT code, with a search for lower electronic states, 2 runs (108 to 111 atoms): 42 to 64 s each on 16 vCPUs (AMD EPYC).", "RPBE single point in our DFT code, with a search for lower electronic states, 2 runs (108 to 111 atoms): 43 to 46 s each on 16 vCPUs (AMD EPYC).", "HSE06-D3(BJ) single point in our DFT code, with a search for lower electronic states (108 atoms): 19 s on one H200.", "ωB97M-V single point in our DFT code, with a search for lower electronic states (108 atoms): 45 s on one H200.", "search for a molecule's low forms with the learned potential OrbMol-v2, 2 runs (4 to 5 atoms): 9 to 10 s each on 8 vCPUs (AMD EPYC, Intel Xeon).", "r²SCAN+rVV10 relaxation of a molecule in our DFT code, with the learned potential OrbMol-v2 choosing the steps, 2 runs (4 to 5 atoms): 15 to 17 s each on 16 vCPUs (AMD EPYC).", "r²SCAN+rVV10 single point of a molecule in our DFT code, with a search for lower electronic states, 2 runs (4 to 5 atoms): 30 to 41 s each on 8 vCPUs (AMD EPYC).", "rev-vdW-DF2 single point of a molecule in our DFT code, with a search for lower electronic states, 2 runs (4 to 5 atoms): 22 to 23 s each on 8 vCPUs (AMD EPYC).", "RPBE single point of a molecule in our DFT code, with a search for lower electronic states, 2 runs (4 to 5 atoms): 10 to 12 s each on 8 vCPUs (AMD EPYC).", "HSE06-D3(BJ) single point of a molecule in our DFT code, with a search for lower electronic states (4 atoms): 23 s on 8 vCPUs (AMD EPYC).", "ωB97M-V single point of a molecule in our DFT code, with a search for lower electronic states (4 atoms): 54 s on 8 vCPUs (AMD EPYC).", "HSE06-D3(BJ) single point in our DFT code, with a search for lower electronic states (111 atoms): 21 s on one H100.", "ωB97M-V single point in our DFT code, with a search for lower electronic states (111 atoms): 54 s on one H100.", "HSE06-D3(BJ) single point of a molecule in our DFT code, with a search for lower electronic states (5 atoms): 12 s on one H100.", "ωB97M-V single point of a molecule in our DFT code, with a search for lower electronic states (5 atoms): 16 s on one H200."]}